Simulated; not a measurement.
{"material": "amorphous SiO₂/largely crystalline HfO₂ with an oxide layer of 75% Zr and 25% Ge", "family": "dipole layers between amorphous silica and largely crystalline hafnia", "design": {"dopant": "Zr", "codopant": "Ge", "share": 25}, "added_cations_1e14_per_cm2": {"Ge": 1.81, "Zr": 5.44}, "method": "Learned potentials made this structure. NEP89 quenched the two films, and PET-MAD relaxed them, and then, with every mass set to 25 u, melted the middle of the stack at 5000 K, held it at 3200 K for 4.5 ps, cooled it to 1400 K in 9 ps and then to 100 K, and relaxed it. r²SCAN at 500 eV (PAW, Γ point, dipole correction) then relaxed it for up to 12 steps, towards 0.12 eV/Å. Atoms tagged 0 stayed where the potentials put them, and those tagged 2 moved as one body. The undoped stacks' and crystalline oxides' values were calculated beforehand in the DFT code, with the same PAW files. A threshold shift is the vacuum step of a blank, which is the same stack with a layer of HfO₂, less this stack's.", "check_against_measurements": "This method missed its check: for six elements, differences between mean shifts were 0.32 V off, where 0.25 was allowed and predicting no change gives 0.44. That supports a large change's direction, and not its size. The other quantities are unchecked. No measured shift was compared for Ge. No measured shift was compared for Zr.", "limits": "There is no silicon channel, gate metal or fixed charge, and the layer was put at the interface by hand. The potentials have no explicit long-range electrostatics. PET-MAD's energies favour large dipoles more than r²SCAN's do, so it probably exaggerates differences between layers. The slab's free faces can set its gap. The melt's height is fixed by an assumed volume for each oxide, which the added thickness mostly repeats.", "note": "This is one small glass. Its step scatters from glass to glass by 0.6 to 1.2 V, depending on the layer, so only the mean of many is a prediction. A state's shares are as the DFT code divides it among the atoms, and another division would give other shares.", "zero_of_the_shifts": "The blank only adds HfO₂ to HfO₂, which should shift nothing, yet its vacuum step lies 0.26 ± 0.05 V from that of the stack with no layer, for an unknown cause. So the zero of these shifts is unsure by about that much, and those from the blank were mostly more negative than the measured ones. This layer's mean shift is negative from the blank and positive from the stack with no layer, so the calculation doesn't show which way it moves a threshold.", "threshold_shift_of_all_cells_V": {"mean": -0.097, "standard_error": 0.07, "cells": 127, "mean_from_the_stack_with_no_layer": 0.168}, "left_out_of_the_mean_because": "the gap was under 0.2 eV", "r2SCAN": {"vacuum_step_hafnia_less_silica_eV": -1.742, "slab_gap_eV": 0.018, "highest_filled_state_shares": {"Si": 0.01, "O": 0.93, "Hf": 0.01, "Zr": 0.0, "Ge": 0.04}, "lowest_empty_state_shares": {"Si": 0.01, "O": 0.93, "Hf": 0.01, "Zr": 0.01, "Ge": 0.04}, "threshold_shift_V": 0.781, "largest_force_left_eV_per_angstrom": 0.116, "dopants": {"Ge": {"effective_coordination_number": 3.16, "oxygen_bond_angstrom": 1.807, "share_of_its_oxygens_on_Si": 0.29, "share_of_its_oxygens_on_Hf": 0.57}, "Zr": {"effective_coordination_number": 5.61, "oxygen_bond_angstrom": 2.102, "share_of_its_oxygens_on_Si": 0.26, "share_of_its_oxygens_on_Hf": 0.7}}, "Si_O_Si_bridges": 42, "oxygens_on_one_Si": 12, "O_O_bonds": 0}, "structure_from_the_learned_potentials": {"cell_angstrom": [10.5, 10.5, 29.0], "elements": "Si O Si O O Si Si O Si O O O O Si O Si O O O O Si O Si O O Si Si Si O O O O Si O O Si O O O Si O O O Si O Si O O O O O O O Si Si O O O O O O O Si Si Si O Si O O Si O O Hf Hf Hf Hf Hf O O O Hf Hf O Hf Hf O O O O O O Hf O O O O O O Hf Hf O Hf O O O O O O Hf O O O Hf O Hf O Hf Hf O O O O O Hf O Hf O O O O O Hf Hf O Hf Hf O O O O O O O O Zr Ge O O O O O Ge O O Zr Zr O O Zr O O O Zr O Zr O O O", "tags": "111100101001000000000101111000010101001010100010101100110001111111110011222122222111221121121212111112121112121222121121221212121221122121112122111111111111111111111111", "positions_angstrom": [[6.937, 4.74, 9.027], [6.573, 2.599, 18.273], [1.206, 0.77, 11.633], [1.314, 9.968, 12.565], [0.617, 8.298, 5.677], [5.634, 7.336, 8.358], [5.044, 4.148, 11.314], [6.863, 6.361, 8.808], [3.2, 1.237, 15.051], [8.092, 10.269, 7.754], [0.619, 5.64, 5.813], [5.108, 8.052, 9.7], [3.835, 1.949, 5.187], [0.667, 4.243, 6.643], [4.625, 6.351, 7.532], [8.202, 0.136, 6.159], [4.425, 3.103, 7.429], [7.179, 9.641, 5.347], [0.771, 4.534, 8.242], [8.822, 2.155, 8.388], [4.677, 1.736, 8.267], [5.484, 4.347, 9.716], [8.435, 2.931, 7.021], [2.773, 9.02, 9.339], [6.343, 4.643, 12.172], [2.15, 5.515, 11.927], [3.941, 1.488, 11.031], [1.352, 7.004, 6.273], [7.817, 1.752, 6.036], [5.42, 7.312, 5.186], [9.778, 3.491, 6.321], [0.217, 8.588, 10.057], [3.579, 0.453, 5.83], [7.935, 2.502, 12.122], [2.006, 3.444, 6.211], [3.997, 9.002, 10.416], [9.753, 10.49, 5.679], [1.272, 7.04, 7.907], [3.59, 8.436, 11.833], [5.799, 8.831, 5.752], [4.568, 0.004, 10.77], [2.869, 7.014, 5.725], [2.578, 1.622, 11.894], [7.788, 0.97, 8.802], [6.238, 1.427, 8.591], [0.658, 9.84, 6.175], [7.999, 4.305, 10.172], [2.009, 0.063, 5.62], [9.723, 6.291, 9.402], [0.725, 9.852, 7.784], [8.169, 0.591, 10.347], [8.704, 0.024, 12.99], [3.978, 0.544, 7.408], [3.627, 3.347, 6.033], [10.247, 4.664, 13.556], [1.256, 0.471, 10.037], [5.976, 8.555, 7.345], [4.214, 4.76, 5.434], [7.401, 4.099, 7.544], [1.06, 4.485, 12.591], [9.219, 2.823, 17.702], [3.716, 2.004, 9.518], [7.834, 4.082, 11.792], [0.763, 5.958, 9.054], [8.763, 1.137, 11.821], [3.654, 4.879, 11.706], [1.241, 9.556, 9.285], [8.96, 4.915, 12.581], [4.566, 9.791, 5.269], [4.319, 6.324, 5.929], [10.329, 1.605, 11.777], [1.671, 5.886, 10.388], [6.797, 4.375, 22.282], [9.385, 2.622, 23.381], [4.134, 9.624, 23.374], [0.224, 2.646, 16.117], [9.387, 9.621, 23.378], [8.238, 0.875, 23.806], [5.388, 6.123, 21.798], [2.667, 6.124, 21.994], [1.551, 4.375, 22.285], [5.104, 6.057, 19.729], [9.261, 0.739, 19.224], [10.358, 2.533, 19.549], [9.384, 6.12, 23.38], [5.428, 4.377, 23.757], [5.502, 7.925, 16.785], [9.224, 8.03, 19.434], [0.178, 7.877, 23.747], [4.054, 7.812, 20.092], [6.217, 1.141, 16.192], [1.551, 7.875, 22.277], [7.085, 4.107, 16.347], [8.237, 4.375, 23.809], [3.995, 4.332, 19.987], [0.178, 4.37, 23.755], [1.304, 9.612, 18.202], [9.032, 8.182, 16.483], [5.333, 9.684, 15.635], [10.459, 9.663, 19.703], [3.656, 6.103, 18.238], [6.8, 7.87, 22.279], [6.474, 0.85, 20.227], [2.664, 2.627, 21.997], [3.988, 3.006, 17.829], [1.051, 6.446, 18.106], [3.624, 0.604, 16.526], [0.14, 2.617, 21.799], [5.166, 2.679, 19.728], [7.918, 6.121, 21.987], [6.587, 7.919, 20.052], [5.385, 2.633, 21.798], [6.801, 0.875, 22.279], [2.664, 9.625, 21.986], [7.673, 7.715, 18.021], [5.427, 0.876, 23.746], [5.316, 3.247, 16.233], [5.422, 9.627, 19.684], [8.238, 7.867, 23.806], [3.73, 10.416, 14.215], [7.913, 2.626, 21.992], [2.988, 7.878, 23.804], [4.342, 8.029, 14.592], [4.135, 2.626, 23.384], [1.234, 7.879, 20.201], [1.548, 0.874, 22.28], [6.961, 9.728, 18.091], [2.987, 0.873, 23.805], [1.251, 4.388, 19.914], [0.136, 9.626, 21.793], [5.428, 7.875, 23.75], [7.751, 1.065, 17.534], [7.756, 4.388, 18.236], [2.987, 4.378, 23.814], [4.136, 6.125, 23.383], [10.264, 6.116, 19.593], [5.387, 9.62, 21.791], [2.544, 7.473, 16.346], [9.008, 6.008, 17.914], [6.559, 4.366, 20.146], [0.143, 6.12, 21.8], [2.105, 6.736, 12.977], [0.178, 0.87, 23.753], [7.91, 9.622, 21.997], [2.451, 4.429, 18.2], [4.249, 6.867, 15.962], [0.468, 8.657, 14.809], [1.203, 0.866, 20.204], [3.99, 1.003, 19.791], [7.105, 9.377, 14.933], [1.613, 1.522, 15.203], [9.15, 7.738, 10.294], [9.25, 4.288, 19.814], [6.5, 6.047, 18.245], [2.638, 7.894, 18.603], [2.529, 8.628, 13.486], [9.988, 3.36, 14.469], [4.973, 2.554, 11.652], [0.309, 7.084, 16.065], [4.133, 2.524, 14.788], [1.263, 4.298, 16.578], [10.335, 5.917, 14.597], [2.69, 0.724, 18.317], [1.296, 2.294, 18.105], [9.076, 9.707, 14.822], [9.226, 0.754, 16.095], [4.467, 5.153, 15.855], [3.928, 9.486, 18.304]]}, "structure_after_r2SCAN": {"cell_angstrom": [10.5, 10.5, 29.0], "elements": "Si O Si O O Si Si O Si O O O O Si O Si O O O O Si O Si O O Si Si Si O O O O Si O O Si O O O Si O O O Si O Si O O O O O O O Si Si O O O O O O O Si Si Si O Si O O Si O O Hf Hf Hf Hf Hf O O O Hf Hf O Hf Hf O O O O O O Hf O O O O O O Hf Hf O Hf O O O O O O Hf O O O Hf O Hf O Hf Hf O O O O O Hf O Hf O O O O O Hf Hf O Hf Hf O O O O O O O O Zr Ge O O O O O Ge O O Zr Zr O O Zr O O O Zr O Zr O O O", "tags": "111100101001000000000101111000010101001010100010101100110001111111110011222122222111221121121212111112121112121222121121221212121221122121112122111111111111111111111111", "positions_angstrom": [[6.917, 4.732, 8.983], [6.69, 2.572, 17.988], [1.23, 0.745, 11.643], [1.334, 9.936, 12.564], [0.617, 8.298, 5.677], [5.634, 7.336, 8.358], [5.078, 4.092, 11.263], [6.863, 6.361, 8.808], [3.154, 1.289, 14.75], [8.092, 10.269, 7.754], [0.619, 5.64, 5.813], [5.092, 8.015, 9.72], [3.835, 1.949, 5.187], [0.667, 4.243, 6.643], [4.625, 6.351, 7.532], [8.202, 0.136, 6.159], [4.425, 3.103, 7.429], [7.179, 9.641, 5.347], [0.771, 4.534, 8.242], [8.822, 2.155, 8.388], [4.677, 1.736, 8.267], [5.476, 4.316, 9.673], [8.435, 2.931, 7.021], [2.732, 8.941, 9.377], [6.368, 4.608, 12.118], [2.222, 5.487, 11.811], [3.943, 1.452, 11.046], [1.352, 7.004, 6.273], [7.817, 1.752, 6.036], [5.42, 7.312, 5.186], [9.778, 3.491, 6.321], [0.165, 8.621, 10.049], [3.579, 0.453, 5.83], [7.963, 2.488, 12.091], [2.006, 3.444, 6.211], [3.96, 8.927, 10.437], [9.753, 10.49, 5.679], [1.272, 7.04, 7.907], [3.566, 8.376, 11.887], [5.799, 8.831, 5.752], [4.501, -0.074, 10.838], [2.869, 7.014, 5.725], [2.596, 1.606, 11.926], [7.788, 0.97, 8.802], [6.238, 1.427, 8.591], [0.658, 9.84, 6.175], [7.989, 4.245, 10.086], [2.009, 0.063, 5.62], [9.755, 6.269, 9.46], [0.725, 9.852, 7.784], [8.182, 0.567, 10.32], [8.712, -0.052, 12.828], [3.978, 0.544, 7.408], [3.627, 3.347, 6.033], [10.241, 4.653, 13.334], [1.304, 0.454, 10.049], [5.976, 8.555, 7.345], [4.214, 4.76, 5.434], [7.401, 4.099, 7.544], [1.11, 4.487, 12.463], [9.283, 2.823, 17.399], [3.715, 1.944, 9.532], [7.843, 4.05, 11.69], [0.786, 5.953, 9.03], [8.79, 1.136, 11.746], [3.698, 4.824, 11.658], [1.228, 9.553, 9.276], [8.991, 4.952, 12.352], [4.566, 9.791, 5.269], [4.319, 6.324, 5.929], [10.356, 1.59, 11.758], [1.773, 5.915, 10.305], [6.737, 4.355, 21.886], [9.324, 2.602, 22.984], [4.074, 9.604, 22.977], [0.228, 2.626, 15.805], [9.326, 9.601, 22.982], [8.178, 0.855, 23.41], [5.328, 6.102, 21.401], [2.606, 6.104, 21.597], [1.49, 4.355, 21.888], [5.086, 6.05, 19.335], [9.234, 0.695, 18.855], [10.381, 2.548, 19.215], [9.324, 6.1, 22.984], [5.368, 4.357, 23.361], [5.679, 7.792, 16.545], [9.202, 7.987, 19.053], [0.118, 7.857, 23.35], [3.995, 7.824, 19.624], [6.192, 1.189, 15.917], [1.491, 7.855, 21.881], [7.14, 3.978, 16.005], [8.176, 4.355, 23.412], [3.922, 4.386, 19.61], [0.117, 4.35, 23.358], [1.274, 9.543, 17.817], [8.982, 8.162, 16.188], [5.338, 9.684, 15.607], [10.405, 9.606, 19.338], [3.754, 6.13, 17.681], [6.74, 7.85, 21.882], [6.427, 0.829, 19.803], [2.603, 2.607, 21.601], [4.144, 3.217, 17.456], [1.138, 6.359, 17.787], [3.585, 0.971, 16.309], [0.079, 2.597, 21.402], [5.142, 2.699, 19.333], [7.858, 6.1, 21.59], [6.535, 7.914, 19.626], [5.325, 2.613, 21.401], [6.741, 0.854, 21.883], [2.603, 9.605, 21.589], [7.586, 7.681, 17.645], [5.367, 0.856, 23.349], [5.29, 3.218, 15.784], [5.366, 9.632, 19.268], [8.177, 7.847, 23.41], [3.687, 10.353, 14.154], [7.853, 2.606, 21.596], [2.927, 7.858, 23.408], [4.431, 8.057, 14.472], [4.074, 2.606, 22.987], [1.205, 7.854, 19.794], [1.488, 0.854, 21.883], [6.853, 9.741, 17.668], [2.927, 0.853, 23.408], [1.209, 4.341, 19.534], [0.076, 9.606, 21.397], [5.368, 7.855, 23.354], [7.802, 1.047, 17.24], [7.8, 4.359, 17.936], [2.927, 4.358, 23.418], [4.076, 6.105, 22.986], [10.262, 6.107, 19.253], [5.326, 9.6, 21.394], [2.538, 7.476, 15.904], [9.091, 5.97, 17.477], [6.496, 4.333, 19.764], [0.083, 6.1, 21.404], [2.179, 6.721, 12.862], [0.117, 0.85, 23.356], [7.85, 9.602, 21.6], [2.441, 4.425, 17.832], [4.326, 6.793, 15.769], [0.474, 8.586, 14.674], [1.171, 0.83, 19.785], [3.974, 0.964, 19.354], [7.085, 9.471, 14.814], [1.555, 1.49, 14.842], [9.103, 7.768, 10.17], [9.217, 4.305, 19.494], [6.558, 5.956, 17.918], [2.614, 7.886, 18.172], [2.461, 8.603, 13.639], [9.933, 3.34, 14.202], [5.025, 2.499, 11.613], [0.195, 6.957, 15.89], [4.079, 2.543, 14.341], [1.287, 4.301, 16.187], [10.281, 5.917, 14.345], [2.582, 0.662, 18.001], [1.366, 2.341, 17.759], [9.095, 9.657, 14.612], [9.271, 0.742, 15.828], [4.648, 5.145, 15.374], [3.984, 9.46, 17.688]]}, "run_times": ["melt and quench of 2 cells with the learned potential PET-MAD, 64 runs (168 atoms): 2,061 to 4,903 s each on 4 vCPUs (AMD EPYC, Intel Xeon).", "r²SCAN relaxation, 128 runs (168 atoms): 101 to 600 s each on 16 vCPUs (AMD EPYC, Intel Xeon).", "HSE06 single point, 4 runs (168 atoms): 434 to 776 s each on 16 vCPUs (AMD EPYC, Intel Xeon)."]}